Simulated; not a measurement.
{"formula": "CuCdAlTe3", "space_group": "Cm", "property": "point defect", "of": {"defect": "Ce on Cd's site"}, "method": {"name": "r²SCAN+rVV10 supercell at one k-point, searched from several starting structures in PBEsol, corrected for its size, and set against HSE06's band edges", "program": "VASP 6.6.1, with our DFT code for the band edges and the permittivity, and pydefect 0.10.1 for the correction", "known_error": "Levels of a 4f shell weren't checked against measurement, but in r²SCAN Eu's lay 1.1 and 2.9 eV nearer the valence band, in two crystals, than an empirical model of spectra puts them; formation energies were 0.5 eV off for Schottky and Frenkel pairs, nearly all in halides, and a like calculation of neutral oxygen vacancies was 0.8 eV off."}, "notes": ["Charges from +2 to −4 were calculated, in a supercell of 48 atoms whose images lie 10.7 Å apart. There, at one mean-value k-point, away from Γ, VASP relaxed 35 defect structures with PBEsol, and then, with r²SCAN+rVV10, the best at each charge that the defect held. A relaxation stops, often at its first step in the second functional, once it is predicted to gain under 4 meV more in the first or 8 meV in the second, and that gain is counted. One that runs out of steps may have up to 50 meV left. The size correction (after Kumagai and Oba) uses a static permittivity of 10.5 to 10.7 by axis.", "The remaining notes are on the crystal's structure and ground state.", "r²SCAN+rVV10 puts Cu's and Ag's filled d levels too high, so such a compound's gap is typically 0.6 to 1.1 eV too narrow, and can close."], "caution": "Some of these results are doubtful; see the notes after them.", "structure": {"cell": {"a": 14.451, "b": 4.342, "c": 6.21, "beta": 115.33}, "sites": [["Cu", "2a", 0, 0, 0], ["Cd", "2a", 0.3326, 0, 0.3168], ["Al", "2a", 0.6598, 0, 0.6341], ["Te", "2a", 0.1513, 0, 0.8802], ["Te", "2a", 0.5046, 0, 0.2199], ["Te", "2a", 0.8347, 0, 0.606]], "relaxed_in": "r²SCAN+rVV10", "starting_structure": "a calculated one, made by putting other elements into a structure from the Materials Project or the Crystallography Open Database and relaxing it with the learned potential PET-OMat"}, "values": {"stable_charges": null, "transition_levels": null, "formation_energy_with_fermi_level_at_valence_band_top_eV": null, "formation_energy_with_fermi_level_in_mid_gap_eV": null}, "ground_state": {"method": "r²SCAN+rVV10", "program": "our DFT code", "energy_above_hull_meV_per_atom": 16, "magnetic_order": "none"}, "notes_on_the_results": {"notes": ["The band edges are HSE06's, by our DFT code, 1.5 eV apart. Aligned by the mean electrostatic potential, HSE06's valence-band top lies 0.43 eV below r²SCAN+rVV10's, and its conduction-band bottom 0.10 eV above r²SCAN+rVV10's, whose gap is 0.98 eV with the supercell's settings. These values leave out spin–orbit coupling, which narrows the ground state's gap by 0.10 eV. Unless it is said below, a deep level stays put while those edges move, so its depth changes by that edge's shift.", "The defect's levels aren't settled, since at a charge of 0 and −3 a run didn't finish or didn't settle, and at a charge of −2 and −4 the whole cell rearranged. Started from the same rearrangement, the perfect supercell gains nothing that matters in PBEsol, so the rearrangement is the defect's own, and reaches too far for this cell.", "The study goes on without counting those runs of the defect, so none of the numbers below is settled. That leaves no calculated state at a charge of −3 and −4, though one there may be stable. It may lie far lower, so any formation energy below may be far too high, and any charge beyond those that were calculated is a guess. As the Fermi level rises through the gap, the defect's charge goes from +1 to −1. (+1/−1) isn't settled: at a charge of 0, a state that holds its electron may be missing. Whatever that state's energy, the charges +1 and −1 cross 1.45 eV above the valence-band top and 0.07 eV below the conduction-band bottom, so the donor level is at least that deep. The charge of −1 may not be stable at all, since the state at a charge of 0 may lie lower.", "At a charge of +1, with one unpaired electron and 97% of the atoms' spin on one Ce, it has 5 Te at 2.99 to 3.45 Å, 1 Cu at 3.00 Å, 1 Cd at 3.31 Å and 1 Al at 3.44 Å, where Cd had 4 Te at 2.80 to 2.85 Å (of which 1 Te is now 4.27 Å away), and lies 1.9 Å off the site. At a charge of −1, with three unpaired electrons and 71% of the atoms' spin on one Ce, it has 1 Al at 2.96 Å, 1 Cu at 3.02 Å, 1 Cd at 3.05 Å and 6 Te at 3.16 to 3.40 Å, where Cd had 4 Te at 2.80 to 2.85 Å (of which 1 Te is now 4.72 Å away), and lies 2.3 Å off the site.", "Formation energy, not settled: 2.34 eV with the Fermi level in mid-gap (1.58 eV at the valence-band top and 2.96 eV at the conduction-band bottom), under the conditions of growth that favour the defect most, with chemical potentials, counted from the elements at 0 K, of −3.89 eV for Ce and −0.70 eV for Cd, in equilibrium with elemental Cu, solid CdTe from the Materials Project, solid CuAlTe₂ from the Materials Project, solid Ce₁₀Te₁₉ from the Materials Project and solid CdAl₂Te₄ from the Materials Project. These energies put the crystal 16 meV per atom above its competing phases of other formulas, which is within the functional's error, so it is taken as level with them, which narrows the chemical potentials' range or fixes them.", "At a charge of +2, 0, −2 and −4 at least one starting structure didn't settle, or rearranged the whole cell, and is left out. Where Ce has a partly filled d or f shell, its levels are less sure, since r²SCAN misplaces such a shell. The spin isn't settled, since with one unpaired electron the charge of −1 lies only about 0.11 eV higher than with three. Spin–orbit coupling is left out, though it is strong in the f shell of Ce.", "These further numbers aren't settled. States at a charge of −2 and −4 aren't counted, since the whole cell rearranged. If they are counted, then by r²SCAN+rVV10's own states, at +2, +1, 0, −1, −2 and −4, (+1/0) lies 0.20 eV inside the conduction band, the uncounted state at a charge of −2 misses being stable by 0.97 eV and the uncounted state at a charge of −4 misses being stable by 1.56 eV.", "Each charge's spin was chosen at a k-point that splits degenerate levels, and in PBEsol unless another came close there, so a higher one may be the true one. At a charge of −1 it has moved so far that it is really an interstitial beside a vacancy. Only the nearest neighbours are listed, so longer bonds may be left out."]}, "run_times": {"this_property": ["Our DFT code, r²SCAN single point, 2 runs (6 atoms): 11 s (48 k-points) and 22 s (243 k-points) on 4 vCPUs (AMD EPYC).", "Our DFT code, r²SCAN single point with band energies, 3 runs (6 atoms): from 10 s (48 k-points, bands at 5 k-points) to 23 s (48 k-points, bands at 110 k-points) on 4 vCPUs (AMD EPYC), summing to 46 s.", "Our DFT code, HSE06 single point with band energies (6 atoms, 72 k-points, bands at 1 k-point): 59 s on 16 vCPUs (AMD EPYC).", "Our DFT code, r²SCAN DFPT Γ-point phonons, permittivity and Born charges with their ground state (6 atoms, 135 k-points, further k-points of its own for the field's response): 52 s on 16 vCPUs (AMD EPYC).", "pydefect, finite-size charge corrections, 28 runs: 2 to 3 s each on 4 vCPUs, summing to 62 s.", "Its runs, timed or not, include those on the perfect crystal, and any on an element, but not those behind its hull of competing phases."]}}